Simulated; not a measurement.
{"formula": "LiBr", "space_group": "P6_3mc", "property": "relaxed structure and formation energy", "method": {"name": "r²SCAN", "program": "dft", "known_error": "On oxides and halides in our tests, it missed measured formation enthalpies by 0.07 eV per atom and volumes by 1% on average. Its competing phases and elements may have used any of our builds. Put on one zero, their energies agreed within 0.13 meV per atom in nine of ten, but about one magnetic run in fifty ended in another state."}, "notes": ["A learned potential took the relaxation's first steps, and DFT finished it. No distortion of lower symmetry was looked for, except any that an order of spins or orbitals brings, so the crystal may be unstable against one.", "The hull is built from a list of measured and predicted phases of these elements, in the same method. Most of those were relaxed by a learned potential and then loosely by DFT, which in a few left the potential's cell as it was.", "The formation energy is relative to bcc Li and solid Br₂.", "The relaxed crystal is itself among the listed phases, one from the Materials Project.", "The gap of a halide in r²SCAN is typically 25 to 35% too narrow, by our tests."], "values": {"formation_energy_eV_per_atom": -1.743, "energy_above_hull_meV_per_atom": 0, "cohesive_energy_eV_per_atom": 3.2, "band_gap_eV": 5.64, "gap_is_direct": true, "least_direct_gap_eV": 5.64, "density_g_per_cm3": 2.88, "volume_Å3_per_atom": 25.03, "magnetic_order": "none", "dimensions_of_bonding": 3, "is_polar": true, "nearest_neighbours_Å": {"Li–Br": 2.53}, "neighbours": {"Li": "4 Br (3 at 2.53 and 1 at 2.54 Å) [LiBr₄ tetrahedron]", "Br": "4 Li (3 at 2.53 and 1 at 2.54 Å)"}, "lowest_mixture_of_other_formulas": [{"formula": "LiBr2", "space_group": "Cmcm", "share_of_atoms": 0.75, "formation_energy_eV_per_atom": -1.094, "structure_is_from": "Alexandria"}, {"formula": "Li", "share_of_atoms": 0.25}], "energy_above_that_mixture_meV_per_atom": -922}, "measured": ["Measured on LiBr (Fm-3m): band gap 7.6 eV.", "Measured on LiBr (Fm-3m): band gap 7.9 eV.", "Measured on LiBr (Fm-3m): cohesive energy 149 kcal/mol.", "Measured on LiBr (Fm-3m): cohesive energy 148.7 kcal/mol.", "Measured on LiBr (NaCl type, Fm-3m): cohesive energy 3.23 eV per atom.", "Measured on LiBr (Fm-3m): density 3.47 g/cm³ (given as specific gravity).", "Measured on LiBr (NaCl structure, Fm-3m): density 3.464 g/cm³.", "Measured on LiBr (Fm-3m): density 3.46 g/cm³ (theoretical density).", "Measured on LiBr (NaCl type, Fm-3m): formation enthalpy -83.9 kcal/mol (298 K).", "Measured on LiBr (Fm-3m): formation enthalpy -79.96 kcal/mol.", "Measured on LiBr (Fm-3m): formation enthalpy -350.2 kJ/mol, or -1.815 eV/atom (298 K, thermochemical tables).", "Measured on LiBr (Fm-3m): optical gap 7.2 eV (lowest absorption peak).", "Measured on LiBr (Fm-3m): volume 20.81 Å³/atom (diffraction)."], "structure": {"cell": {"a": 4.157, "c": 6.688}, "sites": [["Li", "2b", "1/3", "2/3", 0], ["Br", "2b", "1/3", "2/3", 0.3794]], "relaxed_in": "r²SCAN", "before_relaxation": {"source": "a calculated one from the Materials Cloud three-dimensional crystals database, as copied in the data set Massive Atomic Diversity", "space_group": "P6_3mc", "cell": {"a": 4.131, "c": 6.63}, "sites": [["Li", "2b", "1/3", "2/3", 0], ["Br", "2b", "1/3", "2/3", 0.3801]]}}, "notes_on_the_results": {"notes": ["Through its 4 Br, Li shares corners with 12 Li (Li–Br–Li 109 to 110°).", "Another structure of this formula, a measured one (COD 9008664) in space group Fm-3m, lies 7 meV per atom above the crystal.", "This formula's usual form at room temperature is the measured one in space group Fm-3m, though that isn't the lowest in this calculation.", "No moments survive from a start with parallel spins.", "The band gap is direct, at Γ."]}, "run_times": {"relaxation_and_ground_state": ["r²SCAN single point, 2 runs (4 atoms): 4 s (144 k-points, spin-polarised) and 9 s (486 k-points) on 4 vCPUs.", "r²SCAN relaxation (4 atoms, 144 k-points, 4 steps): 3 s on 4 vCPUs (AMD EPYC 9R45).", "r²SCAN single point with band energies, 2 runs (4 atoms, 144 k-points): 3 s (bands at 3 k-points) and 4 s (bands at 64 k-points) on 4 vCPUs (AMD EPYC 9R45).", "Together these used 92 vCPU-seconds."]}}